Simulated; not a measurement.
{"film": "amorphous SiO₂ with one OH group to six Si", "guest": "Mn", "method": "Plane-wave PAW DFT in our DFT code, at Γ, in fixed periodic cells with one added atom of the guest. Many starts were proposed by a learned potential, and r²SCAN found every structure here, with a cutoff of 330 eV, coarse grids and a held total spin. Energies are single points at those structures, with a free spin and the program's search for lower electronic states, in r²SCAN, r²SCAN+rVV10 and PBEsol at 570 eV, and in HSE06 and DD-PBE0 at 510 eV. (The cutoffs are smooth, and the program's warnings quote their upper ends, 10% higher.) Another method may prefer another site, spin or path than r²SCAN's. DD-PBE0 is PBE0 with 1/ε∞ of exact exchange, here 0.47. A full shell with a wide gap was tested for a magnetic state only in r²SCAN. There is no spin–orbit coupling, and no thermal or zero-point term. A cell's highest filled and lowest empty Kohn–Sham levels are given where they lie at the guest, shifted for its images, which can put them outside the gap.", "cells": "The film is modelled by 5 periodic cells, with no surface, which were chosen from 12 for a low energy and a wide gap. The learned potential PET-MAD-S 1.6 then relaxed each, with or without a brief anneal, and kept whichever of 60 or more local disturbances lowered it, and r²SCAN+rVV10 relaxed it to zero stress. This record uses 3 of them.", "check_against_measurements": "We found no measured energy of solution or charge level to check these against. Ten ions' bonds in silica, two silicate glasses and As₂Se₃ were a mean of 3.7% from those in X-ray absorption, and mostly too long, which missed our mark of 3%. The measured ions have compensating charges nearby, which these lack, and six are in a glass of another composition.", "known_errors": "Cells scatter by a median 0.14 eV, and in 10 trials another seed's first search moved the stablest energy by a mean of 0.15 eV (each about 6% of a typical one), and at worst by 0.65 eV. In cells four times as large, 9 energies at charge +1 moved by a mean of 0.02 eV (about 1%), 16 at +2 by 0.10 eV (2%), and 10 at higher charges by 0.25 eV (5%), and at worst by 0.53 eV. About a tenth of charged sites have a potential that is centred away from the guest, and can be further off. VASP's r²SCAN, at the same structures, differed from 21 energies of solution by a mean of 0.04 eV (1.5%). A search twice as hard found a site over 0.1 eV lower for 16 of 81 charges, and ended that much higher for 3. Real films have rarer and deeper sites, and other defects, than a few small cells do, and their density may differ.", "film_alone": {"atoms_in_a_cell": {"Si": 36, "O": 75, "H": 6}, "density_g_per_cm3": 2.2, "r²SCAN_permittivity_at_Γ_as_a_median_of_three_cells": {"static": 3.94, "optical": 2.13}, "gap_at_Γ_eV": {"r²SCAN": 6.36, "r²SCAN+rVV10": 6.23, "PBEsol": 5.64, "HSE06": 7.5, "DD-PBE0": 10.59}}, "definitions": "An energy of solution is that of moving one atom from its own crystal (Mn started in its antiferromagnetic tetragonal (γ) form, which in r²SCAN and r²SCAN+rVV10 slides to bcc, relaxed in each semilocal method on a dense mesh), or from the vacuum, to the lowest site found in a cell. Any electrons go to or from the middle of that method's gap. A real contact sets another Fermi level, and each eV higher adds the charge × 1 eV, so a negative energy needn't mean that the metal dissolves. A charge is the whole cell's, and needn't be the guest's oxidation state. Its images are corrected by Kumagai and Oba's scheme. Charges from 0 to +3 were tried. A learned potential relaxed over 100 starts in a cell, in its voids and its bonds, and at each charge r²SCAN relaxed the lowest few and some others. The guest replaces no atom, so a slow reaction with the film could end lower. A charge has values only if r²SCAN leaves no loose electron, hole or spin in the film in at least half of the cells, though the film's own bonds may take up or give a pair of electrons. A level under 0 or over the gap lies in a band. Two of the film's atoms count as bonded up to 0.33 Å over their covalent radii's sum, unless both are Si, Ge, B or P and they share two or more N, O or C neighbours. A bond is listed as broken or made only if their distance also changes by over 0.5 Å, and a metal's contacts with metals, Si or Ge aren't listed.", "stablest_charge_at_mid-gap": {"r²SCAN": "0", "r²SCAN+rVV10": "0", "PBEsol": "0", "HSE06": "+2", "DD-PBE0": "+2"}, "references'_moments_μB": {"the_free_atom": 5.0, "an_atom_of_its_crystal": {"r²SCAN": 3.7, "r²SCAN+rVV10": 3.7, "PBEsol": 0.9}}, "mean_charge_levels_over_the_valence_edge_eV": {"r²SCAN": {"+3/+2": -1.27, "+2/0": 2.81}, "r²SCAN+rVV10": {"+3/+2": -1.26, "+2/0": 2.81}, "PBEsol": {"+3/+2": -1.13, "+2/0": 2.56}, "HSE06": {"+3/+2": -0.93, "+2/0": 3.83}, "DD-PBE0": {"+3/+2": 0.01, "+2/0": 5.86}}, "methods_agree_on": {"the_stablest_charge": false, "the_sign_from_its_crystal": true, "the_sign_from_the_free_atom": true}, "by_charge": {"+1": {"mean_from_its_crystal_eV": {"r²SCAN": 1.16, "r²SCAN+rVV10": 1.06, "PBEsol": 2.3}, "mean_from_the_free_atom_eV": {"r²SCAN": -2.06, "r²SCAN+rVV10": -2.4, "PBEsol": -2.25, "HSE06": -1.62, "DD-PBE0": -1.76}, "r²SCAN_lowest_sites": {"cell 1": {"charge_correction_in_that_eV": 0.43, "film's_bonds_changed": {"broken": {"O–H": 1}}, "neighbours_Å": "H 1.56, O 1.84, O 2.11, O 2.17, O 2.33, O 2.33", "guest's_Bader_charge_e": 1.59, "cell's_moment_μB": 4.0, "guest's_Hirshfeld_moment_μB": 3.84, "highest_filled_level": {"over_the_film's_valence_edge_eV": 0.8, "share_on_the_guest": 0.62}, "lowest_empty_level": {"over_the_film's_valence_edge_eV": 2.91, "share_on_the_guest": 0.42}}, "cell 2": {"from_its_crystal_eV": 1.16, "charge_correction_in_that_eV": 0.46, "film's_bonds_changed": {"broken": {"O–H": 1}}, "guest's_Bader_charge_e": 1.57, "cell's_moment_μB": 4.0, "guest's_Hirshfeld_moment_μB": 3.85, "highest_filled_level": {"over_the_film's_valence_edge_eV": -0.27, "share_on_the_guest": 0.36}, "lowest_empty_level": {"over_the_film's_valence_edge_eV": 2.95, "share_on_the_guest": 0.47}}, "cell 3": {"from_its_crystal_eV": 1.36, "charge_correction_in_that_eV": 0.45, "film's_bonds_changed": "none", "neighbours_Å": "O 2.21, O 2.29, O 2.39", "guest's_Bader_charge_e": 0.96, "cell's_moment_μB": 6.0, "guest's_Hirshfeld_moment_μB": 5.49, "highest_filled_level": {"over_the_film's_valence_edge_eV": 2.9, "share_on_the_guest": 0.63}, "lowest_empty_level": {"over_the_film's_valence_edge_eV": 4.6, "share_on_the_guest": 0.89}}}}, "+2": {"mean_from_its_crystal_eV": {"r²SCAN": 1.09, "r²SCAN+rVV10": 0.93, "PBEsol": 2.34}, "mean_from_the_free_atom_eV": {"r²SCAN": -2.13, "r²SCAN+rVV10": -2.52, "PBEsol": -2.21, "HSE06": -2.34, "DD-PBE0": -3.28}, "r²SCAN_lowest_sites": {"cell 1": {"charge_correction_in_that_eV": 1.68, "film's_bonds_changed": "none", "guest's_Bader_charge_e": 1.59, "cell's_moment_μB": 5.0, "guest's_Hirshfeld_moment_μB": 4.62, "highest_filled_level": {"over_the_film's_valence_edge_eV": -0.92, "share_on_the_guest": 0.69}, "lowest_empty_level": {"over_the_film's_valence_edge_eV": 3.27, "share_on_the_guest": 0.87}}, "cell 2": {"from_its_crystal_eV": 1.06, "charge_correction_in_that_eV": 1.68, "film's_bonds_changed": "none", "guest's_Bader_charge_e": 1.6, "cell's_moment_μB": 5.0, "guest's_Hirshfeld_moment_μB": 4.66, "highest_filled_level": {"over_the_film's_valence_edge_eV": -1.36, "share_on_the_guest": 0.65}, "lowest_empty_level": {"over_the_film's_valence_edge_eV": 3.06, "share_on_the_guest": 0.88}}, "cell 3": {"from_its_crystal_eV": 1.23, "charge_correction_in_that_eV": 1.74, "film's_bonds_changed": "none", "guest's_Bader_charge_e": 1.59, "cell's_moment_μB": 5.0, "guest's_Hirshfeld_moment_μB": 4.68, "lowest_empty_level": {"over_the_film's_valence_edge_eV": 2.63, "share_on_the_guest": 0.89}}}}, "+3": {"mean_from_its_crystal_eV": {"r²SCAN": 5.54, "r²SCAN+rVV10": 5.31, "PBEsol": 6.29}, "mean_from_the_free_atom_eV": {"r²SCAN": 2.32, "r²SCAN+rVV10": 1.86, "PBEsol": 1.74, "HSE06": 2.33, "DD-PBE0": 2.0}, "r²SCAN_lowest_sites": {"cell 1": {"charge_correction_in_that_eV": 3.47, "film's_bonds_changed": {"broken": {"O–H": 1}, "made": {"O–H": 1}}, "neighbours_Å": "O 1.86, O 1.93, O 1.97, O 1.99, O 2.28", "guest's_Bader_charge_e": 1.87, "cell's_moment_μB": 4.0, "guest's_Hirshfeld_moment_μB": 3.72, "lowest_empty_level": {"over_the_film's_valence_edge_eV": -0.76, "share_on_the_guest": 0.59}}, "cell 2": {"from_its_crystal_eV": 5.72, "charge_correction_in_that_eV": 3.56, "film's_bonds_changed": {"broken": {"Si–O": 1}, "made": {"Si–O": 1}}, "neighbours_Å": "O 1.75, O 1.97, O 2.06, O 2.12, O 2.25", "guest's_Bader_charge_e": 1.84, "cell's_moment_μB": 4.0, "guest's_Hirshfeld_moment_μB": 3.71, "lowest_empty_level": {"over_the_film's_valence_edge_eV": -0.62, "share_on_the_guest": 0.59}}, "cell 3": {"from_its_crystal_eV": 5.7, "charge_correction_in_that_eV": 3.14, "film's_bonds_changed": "none", "guest's_Bader_charge_e": 1.59, "cell's_moment_μB": 6.0, "guest's_Hirshfeld_moment_μB": 4.68}}}}, "doubts": ["Some of these results are doubtful; see the notes after them."], "notes_on_the_results": {"doubts": ["No lower charge than the stablest was tried.", "At charge +1, the cells' sites rank quite differently in DD-PBE0 than in r²SCAN, so the mean there is probably too high, and its levels unsure.", "At charge +3 in cell 3, in r²SCAN, r²SCAN+rVV10, PBEsol, HSE06 and DD-PBE0, a hole lies in the film, or in a new bond between its anions.", "At charge +3 in cell 3, the state in r²SCAN, r²SCAN+rVV10, PBEsol, HSE06 and DD-PBE0 has a moment of about 6 μB, but the structure was found with 4.", "At charge +3 in cell 3, the program questions the state or energy in HSE06 (gap_may_close).", "At charge +3, the cells' sites rank quite differently in DD-PBE0 than in r²SCAN, so the mean there is probably too high, and its levels unsure."]}, "run_times": ["the guest's starting places, by geometry alone, 3 runs: 10 to 13 s each on 4 vCPUs (AMD EPYC 9755).", "relaxations with a learned potential, and not DFT, 24 runs (118 atoms): 6 to 38 s each on one shared H100.", "relaxations at each charge, in r²SCAN at the searches' cutoff, in our DFT code, 3 runs (118 atoms): 218 to 248 s each on one H100.", "single points in r²SCAN, then r²SCAN+rVV10, then PBEsol, with the search for lower states, in our DFT code, 15 runs (117 to 118 atoms): 43 to 378 s each on 8 vCPUs (AMD EPYC, AMD EPYC 9755, Intel Xeon).", "single points in HSE06, then DD-PBE0, with the search for lower states, in our DFT code, 3 runs (117 atoms): 13 to 15 s each on one H200.", "single points in HSE06, then DD-PBE0, with the search for lower states, in our DFT code, 12 runs (118 atoms): 28 to 58 s each on one H100.", "relaxations of the film with the guest taken out, in r²SCAN at the searches' cutoff, in our DFT code, 3 runs (117 atoms): 296 to 464 s each on 4 vCPUs (AMD EPYC 9755).", "single points in r²SCAN, with the search for lower states, in our DFT code, 3 runs (117 atoms): 59 to 590 s each on 8 vCPUs (AMD EPYC 9755).", "relaxations at each charge, in r²SCAN at the searches' cutoff, in our DFT code, 2 runs (118 atoms): 724 to 977 s each on 4 vCPUs (AMD EPYC 9755).", "the free atom in r²SCAN, in our DFT code (1 atoms): 28 s on 8 vCPUs (AMD EPYC).", "the free atom in r²SCAN+rVV10, in our DFT code (1 atoms): 37 s on 8 vCPUs (AMD EPYC).", "the free atom in PBEsol, in our DFT code (1 atoms): 21 s on 8 vCPUs (AMD EPYC).", "the free atom in HSE06, in our DFT code (1 atoms): 31 s on 8 vCPUs (AMD EPYC).", "the free atom in DD-PBE0, in our DFT code (1 atoms): 44 s on 8 vCPUs (AMD EPYC).", "the guest's own crystal, relaxed in r²SCAN, in our DFT code (2 atoms): 22 s on 8 vCPUs (AMD EPYC).", "the guest's own crystal, relaxed in r²SCAN+rVV10, in our DFT code (2 atoms): 30 s on 8 vCPUs (AMD EPYC).", "the guest's own crystal, relaxed in PBEsol, in our DFT code (2 atoms): 14 s on 8 vCPUs (AMD EPYC)."]}